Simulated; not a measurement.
{"formula": "BaAu2SnTe4", "space_group": "I222", "property": "second-order optical susceptibility", "method": {"name": "r²SCAN perturbation theory to third order, for the electrons at low frequency with the ions held, on the structure from r²SCAN+rVV10", "program": "The DFT code, with our own scripts for the figures over directions", "known_error": "The error of these figures isn't known, since our tests against measurement counted no such run."}, "notes": ["The response has local fields but no excitons, and keeps r²SCAN's own gap, which is about 0.1 eV on its k-mesh, though a mesh can miss the band edges.", "The values leave out spin–orbit coupling.", "The remaining notes are on the crystal's structure and ground state.", "The ground state's two gaps alone don't show whether spin–orbit coupling has inverted the bands.", "Without spin–orbit coupling, a narrow gap in r²SCAN+rVV10 of a compound of Sb, Te, Hg or Tl can be too wide as well as too narrow."], "caution": "Some of these results are doubtful; see the notes after them.", "structure": {"cell": {"a": 7.363, "b": 8.464, "c": 8.786}, "sites": [["Ba", "2a", 0, 0, 0], ["Au", "4j", 0, 0.5, 0.167], ["Sn", "2c", 0, 0, 0.5], ["Te", "8k", 0.2199, 0.1892, 0.3184]], "relaxed_in": "r²SCAN+rVV10", "starting_structure": "a calculated one from the Alexandria database"}, "values": {"powder_d_pm_per_V": null, "largest_d_with_pump_and_harmonic_polarised_alike_pm_per_V": null}, "ground_state": {"method": "r²SCAN+rVV10", "program": "dft", "energy_above_hull_meV_per_atom": 37, "magnetic_order": "none"}, "notes_on_the_results": {"notes": ["This run failed a check, so its figures are only in these notes, as calculated, and aren't given as values. In r²SCAN+rVV10 the gap is only 0.09 eV, under our limit of 0.3 eV, below which a response of third order may be far off. In r²SCAN+rVV10 the least direct gap is only 0.09 eV, under our limit of 0.7 eV, below which a response of third order depends strongly on the gap, and may not be converged.", "d = χ⁽²⁾/2 in pm/V, with x, y and z along a, b and c: d₁₄ = +53.5, and symmetry gives the rest.", "Kurtz and Perry's root mean square over orientations, as for a powder, is 45.2 pm/V. With the pump and its harmonic polarised alike, d reaches 61.8 pm/V, at θ = 55° from z and φ = 45° from x.", "The electrons' refractive index at low frequency is 3.462 for light polarised along a, 3.061 along b and 2.866 along c. Miller's ratio, the powder's d over the cube of the mean susceptibility of 8.86, is 0.065 pm/V. The run bounds its own numerical error at 0.78 pm/V in an entry of d."]}, "run_times": {"this_property": ["r²SCAN DFPT Raman tensors and χ⁽²⁾ with their ground state (8 atoms, 4×4×4 k-mesh, 7×7×7 k-mesh for the density and further k-points of its own for the field's response): 38 min on 16 vCPUs (Intel Xeon)."]}}